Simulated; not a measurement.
{"formula": "WS2", "space_group": "P6_3/mmc", "property": "point defect", "of": {"defect": "interstitial Mg"}, "method": {"name": "DD-RSH-CAM supercell at one k-point, with the atoms relaxed from where r²SCAN+rVV10 left them after a search in PBEsol, and corrected for its size, with r²SCAN+rVV10's changes of energy in a larger supercell of 114 atoms", "program": "VASP 6.6.1, with our DFT code for the band gap and the permittivities, and pydefect 0.10.1 for the correction", "known_error": "This sort of defect wasn't checked systematically, but donors' levels deeper than 0.1 eV were 0.4 eV from measured ones on average, and anion vacancies' 0.2 eV; those tests had no larger supercell and no relaxation in the hybrid. This method failed a later check on impurities of many sorts, though it would have passed without the cases in Ge. It missed 6 of 24 measured levels, and we allowed at most a fifth. With each missed one put at a band edge, it was off by 19% of the gap on average, and a guess of mid-gap by 28%. That leaves out 82 more, which it hadn't settled or hadn't been run for. Of the 17 in hosts other than Ge it missed 3, and was off by 14%, against that guess's 25%."}, "notes": ["Charges from +2 to 0 were calculated, in a supercell of 54 atoms whose images lie 9.5 Å apart. There, at one mean-value k-point, away from Γ, VASP relaxed eight defect structures with PBEsol, and then, with r²SCAN+rVV10, the best at each charge that the defect held. A relaxation stops, often at its first step in the second functional, once it is predicted to gain under 4 meV more in the first or 8 meV in the second, and that gain is counted. One that runs out of steps may have up to 50 meV left. The size correction (after Kumagai and Oba) uses a static permittivity of 5.4 to 13.3 by axis.", "Only its likeliest places were calculated, so a lower one may have been missed. Only the nearest neighbours are listed, so longer bonds may be left out.", "The remaining notes are on the crystal's structure and ground state.", "The gap in r²SCAN+rVV10 is typically 20 to 30% too narrow, by our tests."], "caution": "Some of these results are doubtful; see the notes after them.", "values": {"host_band_gap_eV": 1.62, "stable_charges": [2, 1, 0], "further_charges_may_be_stable": true, "transition_levels": [{"charges": "+2/+1", "above_valence_band_eV": null, "below_conduction_band_eV": null}, {"charges": "+1/0", "above_valence_band_eV": null, "below_conduction_band_eV": null}]}, "structure": {"cell": {"a": 3.17, "c": 12.492}, "sites": [["W", "2c", "1/3", "2/3", 0.25], ["S", "4f", "1/3", "2/3", 0.6249]], "relaxed_in": "r²SCAN+rVV10", "starting_structure": "a measured one from the Crystallography Open Database"}, "ground_state": {"method": "r²SCAN+rVV10", "program": "our DFT code", "energy_above_hull_meV_per_atom": 0, "magnetic_order": "none"}, "notes_on_the_results": {"notes": ["VASP then relaxed the perfect cell and three of the defect's structures in DD-RSH-CAM, on the same lattice but without dispersion forces. The perfect cell's atoms moved by up to 0.02 Å, which gained 0.17 eV, and the defect's structures were given the same moves beforehand. The valence-band top is the perfect cell's highest level, moved by r²SCAN's step from its k-point to the true top. The gap of 1.62 eV is DD-RSH-CAM's by our DFT code on r²SCAN's structure, plus the 0.01 eV by which relaxing widened it at the cell's k-point. These values leave out spin–orbit coupling, which narrows the ground state's gap by 0.05 eV. DD-RSH-CAM's share of exact exchange falls from 100% at short range to 9% at long range, which is the inverse of the crystal's electronic permittivity, and is half way between at 0.3 Å. Where a band edge is made of d levels whose shell isn't full, DD-RSH-CAM's gap can be far too wide: by 1 to 3 eV in the monoxides from MnO to NiO (Liu et al., 2020, J. Phys.: Condens. Matter 32, 015502). In our tests it is 0.7 eV too wide in TiO₂, whose shell is empty, and in LiCoO₂, whose cobalt has no moment, it is 6.5 eV where HSE06 gives 4.2.", "A carrier is widely spread in the hybrid. In so small a cell its exchange with itself and the size correction then make its level too deep, so that isn't settled.", "With r²SCAN+rVV10, VASP also relaxed the states that are stable or nearly so in a larger supercell, of 114 atoms whose images lie 13.8 Å apart, and corrected them likewise. That changed their energies by +0.28 eV at +2, +0.01 eV at +1 and −0.15 eV at 0. DD-RSH-CAM wasn't run in that cell, and its energies at those charges are given the same changes. A still larger cell might move a level by up to as much again, either way.", "As the Fermi level rises through the gap, the defect's charge goes from +2 to +1, then 0. (+2/+1) isn't settled, and came out 1.14 eV above the valence-band top and 0.48 eV below the conduction-band bottom. (+1/0) isn't settled, and came out 1.38 eV above the valence-band top and 0.23 eV below the conduction-band bottom. No negative state was found to be stable in the gap.", "Counting from the valence-band top, the study from r²SCAN+rVV10's energies, in HSE06's gap of 1.6 eV, has (+2/+1) at 1.23 eV; (+1/0) at 1.46 eV. That puts (+2/+1) 0.34 eV and (+1/0) 0.12 eV below HSE06's conduction-band bottom.", "At a charge of +2, it has 6 S at 2.49 Å. At a charge of +1, with one unpaired electron, it has 6 S at 2.49 Å. At a charge of 0, it has 6 S at 2.49 Å.", "The defect's own relaxation in DD-RSH-CAM gained 0.01 eV at +2, 0.01 eV at +1 and 0.01 eV at 0. At a charge of +1 and 0 a carrier has a wide orbital, which in so small a cell gains up to 0.18 eV too much by exchange with itself, so it may be bound that much less.", "The following capture's numbers are only for information, and aren't settled, since its level isn't. At a charge of +1 the defect can capture a hole from the valence-band top, which frees 1.14 eV. The atoms then move, by 1.1 amu^½ Å in mass-weighted distance, and give 0.02 eV to phonons, so the emission peaks at 1.12 eV. They relax too little within the cell for the phonons' energy to be told from noise, but by a classical estimate the band is 0.08 eV wide at half its height at 300 K. As it came, that energy is 28 meV, for a Huang–Rhys factor of 0.8, which is only for information. The two states' parabolas cross 14.3 eV up, which is the classical barrier to capture without light. Any error in DD-RSH-CAM's gap passes into these energies.", "No run was made at a negative charge, since the search stops where PBEsol shows no level of the defect's own for more electrons, so such a state isn't ruled out.", "The functionals r²SCAN+rVV10, HSE06 and DD-RSH-CAM agree that this defect can turn positive (a donor level), and that it is stable at a charge of +2, +1 and 0. A level counts here however deep it is, and needn't dope the crystal. Further charges may be stable in each. No level has a value in two of them. These results aren't independent: each hybrid starts from r²SCAN+rVV10's structures and spins and tries no other charge, and r²SCAN+rVV10 takes HSE06's band edges.", "Across a series of dopants between the atoms in this crystal, r²SCAN+rVV10, HSE06 and DD-RSH-CAM only partly agree on the trend of the levels that all three give as values. Among 6 dopants, 10 pairs of those levels have the same charges and lie at least 5% of the gap apart in some functional, and all three put 7 of these pairs in the same order. That leaves out any level that one of them doesn't settle, on which they may agree less. On whether a dopant can turn positive, negative, both or neither anywhere in the gap, they agree for 10 of the 11 whose stable charges all three give."]}, "run_times": {"this_property": ["Our DFT code, r²SCAN DFPT permittivity and Born charges with their ground state (6 atoms, 243 k-points, further k-points of its own for the field's response): 30 s on 4 vCPUs (AMD EPYC).", "Our DFT code, RPA@r²SCAN dielectric matrix at one q-point with its ground state (6 atoms, 9 k-points, 976 empty bands, 150 eV screening cutoff): 7 s on 16 vCPUs (AMD EPYC).", "Our DFT code, DD-RSH-CAM single point (6 atoms, 243 k-points): 22 s on 16 vCPUs (AMD EPYC).", "Our DFT code, DD-RSH-CAM's screened stand-in single point with band energies (6 atoms, 243 k-points, bands at 4 k-points): 52 s on 16 vCPUs (AMD EPYC).", "Our DFT code, r²SCAN single point, 2 runs (6 atoms): 5 s (98 k-points) and 5 s (432 k-points) on 4 vCPUs (AMD EPYC).", "Our DFT code, r²SCAN single point with band energies, 4 runs (6 atoms): from 4 s (98 k-points, bands at 7 k-points) to 5 s (98 k-points, bands at 21 k-points) on 4 vCPUs (AMD EPYC), summing to 18 s.", "Our DFT code, HSE06 single point with band energies (6 atoms, 243 k-points, bands at 4 k-points): 33 s on 16 vCPUs (AMD EPYC).", "Our DFT code, r²SCAN DFPT Γ-point phonons, permittivity and Born charges with their ground state (6 atoms, 243 k-points, further k-points of its own for the field's response): 18 s on 16 vCPUs (AMD EPYC).", "pydefect, finite-size charge corrections, 13 runs: 2 to 3 s each on 4 vCPUs (AMD EPYC), summing to 28 s.", "Its runs, timed or not, include those on the perfect crystal, and the semilocal search for the defect's structures."]}}